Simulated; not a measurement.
{"material": "amorphous Ti₃₇Al₃₅Hf₂₈ oxide", "family": "amorphous high-κ oxides", "design": {"base": "Al", "second": "Ti", "second_percent": 37, "third": "Hf", "third_percent": 28, "fourth": null, "fourth_percent": 0, "nitrogen": 0}, "nominal_atomic_percent": {"Al": 12.39, "Hf": 9.91, "O": 64.6, "Ti": 13.1}, "method": "One cell of this glass, which learned potentials quenched from the melt and DFT then relaxed. One cell's values scatter about the glass's. Springs kept the hot anions from pairing. So fast a quench leaves more disorder than a real glass has, and the composition may really crystallise or unmix. VASP then calculated the cells in r²SCAN+rVV10 at one k-point, without spin. A cell counts as relaxed if no force is over 0.15 eV/Å. A learned potential proposes how the ions follow a strain or a field, and directions in which it slides are pinned. That can leave one cell's modulus a fifth too high. The moduli are Voigt's averages, an upper bound. Neighbours are counted within 1.32 times the cation's usual distance to its three nearest anions, and their means are over the cations. The mean bond length averages each kind of bond's median. The formation energy is from the elements' crystals and molecules, whose runs had their own cutoff and k-meshes, with no correction. The electrons' responses are plain r²SCAN's. The spectrum is of independent electrons on a finer mesh, with the empty bands raised by HSE06's shift. Tauc's line is fitted where α is 30,000 to 200,000 per cm, and no gap is given where it ends well below the cells' lowest transitions. The index is at 633 nm, from ε∞ in a finite field, with that spectrum's dispersion.", "check_against_measurements": {"summary": "Against measurements on dense films and bulk glasses of oxides and oxynitrides, this method's mean error, and its root-mean-square error in a change, were: density 1% low and 5% (45 cases); Young's modulus 18% low and 21% (29 cases); index 1% high and 3% (34 cases); dielectric constant κ 3% low and 37% (76 cases); Tauc gap 13% low and 23% (31 cases, and 1 with no value). Over amorphous materials of all sorts, they were 1% high and 2% for 50 bond lengths, and 1% high and 13% for 53 coordination numbers. No formation energy or thermal conductivity was compared.", "properties": {"density": {"bar": "met", "least_change_taken_as_resolved": "12%"}, "Young's modulus": {"bar": "missed, with an error in a change of 21% (23% among films), against a bar of 11% and 64% for predicting no change", "least_change_taken_as_resolved": "26%"}, "refractive index": {"bar": "missed, with an error in a change of 4.1% among films, against a bar of 3.5% and 19% for predicting no change", "least_change_taken_as_resolved": "7%"}, "dielectric constant κ": {"bar": "missed, with an error in a change of 37% (45% among films), against a bar of 15% and 90% for predicting no change", "least_change_taken_as_resolved": "57%"}, "Tauc gap": {"bar": "missed, with an error in a change of 23%, against a bar of 9% and 39% for predicting no change", "least_change_taken_as_resolved": "26%"}, "mean bond length": {"bar": "missed, with an error in a change of 2.7% among films, against a bar of 2% and 22% for predicting no change", "least_change_taken_as_resolved": "4%"}, "mean coordination number": {"bar": "missed, with an error in a change of 13% (15% among films), against a bar of 10% and 69% for predicting no change", "least_change_taken_as_resolved": "17%"}}}, "atoms_in_the_cell": {"Al": 12, "Hf": 10, "O": 64, "Ti": 13}, "density_g_per_cm3": 5.353, "youngs_modulus_gpa": 111.58, "mean_coordination": 5.286, "mean_bond_length_angstrom": 1.943, "formation_energy_ev_per_atom": -3.378, "static_dielectric_constant": 15.674, "refractive_index": 2.038, "tauc_gap_ev": 4.469, "bulk_modulus_gpa": 103.006, "shear_modulus_gpa": 42.283, "electronic_dielectric_constant": 4.003, "hse06_gap_between_levels_at_gamma_ev": 4.394, "failures": [], "structure_from_the_learned_potential": {"cubic_cell_side_angstrom": 10.537, "positions_angstrom": {"Al": [[4.93, 6.103, 4.215], [1.549, 1.692, 2.694], [6.123, 9.269, 6.856], [2.777, 3.476, 0.248], [0.345, 4.285, 9.438], [2.979, 9.8, 7.577], [1.157, 9.856, 4.704], [7.459, 1.536, 8.132], [10.53, 6.761, 4.719], [8.84, 7.027, 2.242], [2.143, 7.093, 3.423], [9.366, 2.907, 3.762]], "Hf": [[2.012, 7.607, 0.04], [2.135, 3.558, 7.074], [4.384, 9.128, 2.651], [4.405, 3.329, 3.122], [5.354, 8.506, 10.058], [4.231, 6.568, 7.751], [8.307, 6.526, 9.252], [3.188, 0.4, 10.457], [5.443, 3.858, 6.279], [3.839, 0.747, 5.144]], "O": [[5.201, 5.173, 2.624], [7.219, 4.502, 5.574], [4.078, 9.761, 9.064], [9.054, 7.646, 0.422], [1.25, 5.671, 4.023], [3.774, 7.091, 9.735], [8.897, 6.588, 4.16], [9.719, 3.936, 5.109], [0.889, 6.419, 9.349], [9.205, 4.866, 9.967], [2.959, 1.973, 3.736], [7.209, 9.447, 10.048], [5.163, 10.288, 0.865], [10.106, 9.828, 5.755], [8.3, 3.289, 2.411], [3.657, 2.465, 6.466], [2.823, 3.912, 2.088], [0.198, 4.69, 7.621], [4.849, 4.66, 8.145], [9.872, 5.513, 1.995], [5.568, 2.242, 4.806], [4.164, 2.208, 10.188], [6.05, 2.595, 7.823], [6.425, 7.048, 4.042], [7.015, 1.673, 9.878], [8.174, 5.817, 7.387], [2.219, 3.616, 9.0], [4.181, 4.506, 4.739], [6.443, 6.673, 9.885], [2.004, 0.444, 8.735], [2.167, 10.436, 6.072], [2.567, 5.605, 6.855], [5.197, 7.618, 1.401], [2.069, 1.669, 1.015], [1.159, 4.355, 0.477], [4.561, 9.971, 6.54], [3.802, 7.393, 3.751], [7.296, 10.408, 2.415], [0.712, 9.118, 10.243], [2.959, 9.207, 1.093], [8.538, 1.319, 4.007], [0.782, 2.17, 6.809], [8.654, 2.616, 7.452], [9.152, 8.197, 8.457], [2.899, 9.93, 3.743], [9.458, 0.082, 8.474], [6.696, 4.176, 0.137], [9.121, 0.158, 0.816], [2.492, 8.026, 7.607], [7.278, 0.032, 7.202], [0.399, 3.029, 2.912], [10.425, 7.083, 6.408], [5.322, 6.19, 6.068], [5.822, 2.104, 2.227], [10.471, 2.511, 9.518], [4.299, 4.615, 0.121], [5.608, 8.047, 7.998], [5.382, 10.382, 3.974], [9.29, 8.682, 2.781], [0.495, 0.369, 3.318], [7.467, 5.997, 1.688], [1.857, 6.677, 1.752], [7.513, 8.354, 6.137], [1.014, 8.148, 4.214]], "Ti": [[9.492, 9.247, 10.093], [8.941, 9.417, 6.972], [1.01, 4.744, 2.256], [5.473, 3.34, 9.529], [0.335, 1.326, 8.334], [1.153, 6.618, 7.539], [7.422, 6.539, 5.38], [6.64, 1.248, 3.571], [5.568, 5.751, 0.9], [9.013, 4.187, 6.716], [8.322, 4.485, 1.129], [7.01, 0.34, 0.586], [9.233, 10.406, 2.672]]}}, "structure_relaxed_by_dft": {"cubic_cell_side_angstrom": 10.521, "positions_angstrom": {"Al": [[4.909, 6.098, 4.216], [1.546, 1.69, 2.693], [6.117, 9.254, 6.847], [2.771, 3.457, 0.245], [0.355, 4.298, 9.413], [2.966, 9.792, 7.565], [1.157, 9.839, 4.689], [7.456, 1.534, 8.119], [10.502, 6.747, 4.718], [8.821, 7.005, 2.239], [2.131, 7.086, 3.423], [9.36, 2.9, 3.761]], "Hf": [[2.013, 7.592, 0.047], [2.135, 3.56, 7.049], [4.396, 9.113, 2.656], [4.399, 3.329, 3.128], [5.348, 8.501, 10.048], [4.225, 6.563, 7.751], [8.286, 6.515, 9.24], [3.17, 0.394, 10.433], [5.431, 3.855, 6.278], [3.841, 0.746, 5.138]], "O": [[5.193, 5.165, 2.637], [7.207, 4.497, 5.543], [4.063, 9.739, 9.048], [9.029, 7.623, 0.416], [1.243, 5.661, 4.029], [3.772, 7.071, 9.725], [8.873, 6.575, 4.149], [9.707, 3.953, 5.093], [0.898, 6.381, 9.343], [9.193, 4.857, 9.936], [2.951, 1.974, 3.735], [7.202, 9.441, 10.033], [5.161, 10.272, 0.868], [10.098, 9.821, 5.751], [8.302, 3.246, 2.392], [3.663, 2.456, 6.466], [2.813, 3.916, 2.092], [0.198, 4.689, 7.598], [4.839, 4.654, 8.137], [9.854, 5.497, 1.987], [5.551, 2.256, 4.793], [4.157, 2.181, 10.15], [6.053, 2.595, 7.808], [6.4, 7.058, 4.035], [7.01, 1.677, 9.861], [8.149, 5.806, 7.37], [2.22, 3.616, 8.98], [4.154, 4.506, 4.749], [6.424, 6.662, 9.883], [1.996, 0.45, 8.716], [2.163, 10.424, 6.057], [2.567, 5.608, 6.852], [5.195, 7.597, 1.404], [2.064, 1.678, 1.012], [1.152, 4.336, 0.478], [4.55, 9.942, 6.53], [3.787, 7.387, 3.751], [7.287, 10.407, 2.412], [0.718, 9.098, 10.213], [2.974, 9.171, 1.079], [8.526, 1.324, 4.029], [0.785, 2.17, 6.778], [8.655, 2.6, 7.427], [9.134, 8.177, 8.447], [2.899, 9.913, 3.728], [9.44, 0.076, 8.471], [6.703, 4.169, 0.124], [9.12, 0.152, 0.822], [2.481, 8.018, 7.611], [7.267, 0.028, 7.201], [0.406, 3.028, 2.92], [10.397, 7.091, 6.403], [5.323, 6.183, 6.061], [5.801, 2.115, 2.22], [10.448, 2.521, 9.491], [4.301, 4.587, 0.131], [5.62, 8.032, 7.996], [5.387, 10.376, 3.97], [9.264, 8.664, 2.768], [0.491, 0.369, 3.311], [7.452, 5.967, 1.699], [1.857, 6.652, 1.755], [7.504, 8.345, 6.121], [0.991, 8.137, 4.199]], "Ti": [[9.48, 9.237, 10.073], [8.93, 9.396, 6.962], [1.029, 4.736, 2.255], [5.465, 3.333, 9.519], [0.326, 1.335, 8.303], [1.146, 6.615, 7.531], [7.394, 6.525, 5.372], [6.638, 1.264, 3.568], [5.575, 5.746, 0.912], [8.993, 4.184, 6.701], [8.329, 4.464, 1.125], [7.0, 0.349, 0.586], [9.212, 10.387, 2.673]]}}, "run_times": ["melt and quench on the learned potential PET-MAD-S 1.6 (with VASP's single points, to correct its pressure), 6 runs (96 to 104 atoms): 6,669 to 12,109 s each on 4 vCPUs (AMD EPYC).", "r²SCAN+rVV10 relaxation in VASP, 6 runs (96 to 104 atoms): 344 to 1,376 s each on 16 vCPUs (AMD EPYC, Intel Xeon).", "r²SCAN response to a field in VASP, 4 runs (96 to 99 atoms): 898 to 1,702 s each on 16 vCPUs (AMD EPYC, Intel Xeon).", "r²SCAN+rVV10 force constants in VASP, 4 runs (96 to 99 atoms): 617 to 1,511 s each on 16 vCPUs (AMD EPYC, Intel Xeon).", "r²SCAN+rVV10 elastic constants in VASP, 6 runs (96 to 104 atoms): 941 to 1,530 s each on 16 vCPUs (AMD EPYC).", "HSE06 levels in VASP, 4 runs (96 to 99 atoms): 139 to 751 s each on 16 vCPUs (AMD EPYC, Intel Xeon).", "r²SCAN optical spectrum in VASP, 4 runs (96 to 99 atoms): 341 to 967 s each on 16 vCPUs (AMD EPYC, Intel Xeon)."]}